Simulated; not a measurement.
{"formula": "FeCrF6", "space_group": "R-3", "property": "electronic permittivity and Born charges", "method": {"name": "HSE06 perturbation theory, with the ions held, on the structure from r²SCAN+U (U = 2.5 eV on Fe and 1 eV on Cr), in its magnetic order", "program": "dft", "known_error": "In our tests of HSE06 on 15 magnetic insulators, beside four in which it gave no value or didn't finish, the electronic permittivity was typically 6% from the measured one, and no crystal's mean error was much over 10%, except in two compounds of Eu, whose values were 20 and 51% too high."}, "notes": ["The indices and the reflectance, at normal incidence, hold well below the gap and above the vibrations, and the polarisability is by Clausius and Mossotti's relation. A single permittivity is a mean over directions, and the single index and the reflectance follow from the mean electronic permittivity. The principal indices are listed lowest first, and the birefringence is their spread.", "Tensors have x along a and y in the plane of a and b, and a Born tensor is that of the atom at its site's listed position, with a row for each direction of the field.", "The structure's stability wasn't tested in HSE06.", "The remaining notes are on the crystal's structure and ground state.", "In our tests on five chlorides and bromides, the gap in r²SCAN with a U was up to 1.5 eV too narrow. We have tested no fluoride, whose gap may be several eV too narrow.", "r²SCAN+U can choose the wrong magnetic order, or give one to a crystal that really has none."], "values": {"electronic_permittivity": 2.63, "refractive_index": 1.62, "principal_refractive_indices": [1.612, 1.612, 1.64], "birefringence": 0.028, "reflectance_below_the_gap": 0.056, "electronic_polarisability_Å3_per_formula_unit": 8.1, "electronic_permittivity_tensor": [[2.6, 0, 0], [0, 2.6, 0], [0, 0, 2.69]], "born_charges_e": [{"site": "Fe", "mean": 3.84, "tensor": [[3.76, -0.49, 0], [0.49, 3.76, 0], [0, 0, 3.99]]}, {"site": "Cr", "mean": 3.47, "tensor": [[3.39, 0.42, 0], [-0.42, 3.39, 0], [0, 0, 3.62]]}, {"site": "F", "mean": -1.22, "tensor": [[-1.44, -0.43, 0.74], [-0.46, -0.95, 0.44], [0.74, 0.44, -1.27]]}]}, "structure": {"cell": {"a": 5, "c": 13.369}, "sites": [["Fe", "3a", 0, 0, 0], ["Cr", "3b", 0, 0, 0.5], ["F", "18f", 0.0035, 0.3796, 0.2494]], "relaxed_in": "r²SCAN+U (U = 2.5 eV on Fe and 1 eV on Cr)", "starting_structure": "a calculated one from the Alexandria database"}, "ground_state": {"method": "r²SCAN+U", "program": "dft", "energy_above_hull_meV_per_atom": 3, "magnetic_order": "ferrimagnetic"}, "run_times": {"this_property": ["HSE06 single point (8 atoms, 4×4×4 k-mesh, spin-polarised): 10 s on 16 vCPUs (AMD EPYC).", "HSE06 DFPT permittivity and Born charges with their ground state (8 atoms, 4×4×4 k-mesh, further k-points of its own for the field's response, spin-polarised): 76 s on 16 vCPUs (AMD EPYC).", "Together these used 23 vCPU-minutes."]}}